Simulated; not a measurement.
{"formula": "Rh3Zn3Ga", "space_group": "Cmmm", "property": "relaxed structure and formation energy", "method": {"name": "r²SCAN", "program": "dft", "known_error": "On alloys and other crystals with few anions or none in our tests, it missed measured formation enthalpies by 0.05 eV per atom and volumes by 1.5% on average. Its competing phases and elements may have used any of our builds. Put on one zero, their energies agreed within 0.13 meV per atom in nine of ten, but about one magnetic run in fifty ended in another state."}, "notes": ["A learned potential took the relaxation's first steps, and DFT finished it. No distortion of lower symmetry was looked for, except any that an order of spins or orbitals brings, so the crystal may be unstable against one.", "The hull is built from a list of measured and predicted phases of these elements, in the same method. Most of those were relaxed by a learned potential and then loosely by DFT, which in a few left the potential's cell as it was.", "In our tests the cohesive energies of 22 transition metals missed by 0.4 eV per atom on average, and a compound carries its elements' errors in proportion.", "The states at the Fermi level are averaged over about 0.1 eV.", "A label such as Rh1 counts that element's sites, in the structure's order.", "The formation energy is relative to fcc Rh, hcp Zn and α-Ga.", "Our list of phases has no other structure of this formula, so none was compared."], "structure": {"cell": {"a": 8.284, "b": 8.43, "c": 5.846}, "sites": [["Rh", "4k", 0, 0, 0.2474], ["Rh", "8m", 0.25, 0.25, 0.2523], ["Zn", "4g", 0.2616, 0, 0], ["Zn", "4h", 0.2638, 0, 0.5], ["Zn", "4i", 0, 0.2616, 0], ["Ga", "4j", 0, 0.2452, 0.5]], "relaxed_in": "r²SCAN", "before_relaxation": {"source": "a calculated one from the Alexandria database", "space_group": "Cmmm", "cell": {"a": 8.371, "b": 8.528, "c": 5.93}, "sites": [["Rh", "4k", 0, 0, 0.2468], ["Rh", "8m", 0.25, 0.25, 0.2528], ["Zn", "4g", 0.2619, 0, 0], ["Zn", "4h", 0.2644, 0, 0.5], ["Zn", "4i", 0, 0.2617, 0], ["Ga", "4j", 0, 0.2432, 0.5]]}}, "values": {"formation_energy_eV_per_atom": -0.506, "energy_above_hull_meV_per_atom": 64, "cohesive_energy_eV_per_atom": 3.87, "band_gap_eV": 0.0, "states_at_fermi_level_per_eV_per_atom": 0.27, "unenhanced_sommerfeld_coefficient_mJ_per_K2_per_mol_of_atoms": 0.63, "density_g_per_cm3": 9.35, "volume_Å3_per_atom": 14.58, "magnetic_order": "none", "dimensions_of_bonding": 3, "is_polar": false, "nearest_neighbours_Å": {"Rh–Ga": 2.53, "Rh–Zn": 2.54}, "neighbours": {"Rh1": "2 Ga at 2.54 Å, 6 Zn (2 at 2.61 and 4 at 2.64 Å) and 6 Rh (1 at 2.89 and 5 at 2.95 Å)", "Rh2": "2 Ga at 2.53 Å, 6 Zn (2 at 2.54, 2 at 2.56 and 2 at 2.57 Å) and 4 Rh (1 at 2.90 and 3 at 2.95 Å) [distorted cuboctahedron]", "Zn1": "6 Rh (4 at 2.57 and 2 at 2.61 Å) and 4 Zn (2 at 2.82 and 2 at 2.92 Å)", "Zn2": "6 Rh (4 at 2.56 and 2 at 2.64 Å), 2 Ga at 2.91 Å and 2 Zn at 2.92 Å", "Zn3": "6 Rh (4 at 2.54 and 2 at 2.64 Å), 2 Zn at 2.82 Å and 2 Ga at 2.93 Å", "Ga": "6 Rh (4 at 2.53 and 2 at 2.54 Å) and 6 Zn (2 at 2.91, 2 at 2.93 and 2 at 3.01 Å)"}, "lowest_mixture_of_other_formulas": [{"formula": "Rh2ZnGa", "space_group": "Fm-3m", "share_of_atoms": 0.571, "formation_energy_eV_per_atom": -0.676, "structure_is_from": "the Materials Project"}, {"formula": "RhZn2", "space_group": "Cmcm", "share_of_atoms": 0.429, "formation_energy_eV_per_atom": -0.428, "structure_is_from": "Alexandria"}], "energy_above_that_mixture_meV_per_atom": 64}, "notes_on_the_results": {"notes": ["No lower state came from starting with parallel spins.", "Its electrons could fill whole bands, but these overlap the next by at least 1.84 eV."]}, "run_times": {"relaxation_and_ground_state": ["The learned potential PET-MAD, first guess at the structure, which DFT may not use (14 atoms): 12 s on 4 vCPUs (AMD EPYC).", "r²SCAN single point, 4 runs (14 atoms): from 16 s (144 k-points, light settings) to 35 s (144 k-points, spin-polarised, light settings) on 4 vCPUs (Intel Xeon), summing to 1.7 min.", "r²SCAN single point (14 atoms, 420 k-points): 17 s on 16 vCPUs (Intel Xeon).", "r²SCAN relaxation, 2 runs (14 atoms): 11 s (420 k-points, 4 steps) and 13 s (200 k-points, 5 steps) on 16 vCPUs.", "r²SCAN single point with band energies (14 atoms, 240 k-points, bands at 188 k-points): 13 s on 16 vCPUs (AMD EPYC).", "Together these used 22 vCPU-minutes."]}}